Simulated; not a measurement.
{"formula": "Ag6CoF12", "space_group": "R-3", "property": "relaxed structure and formation energy", "method": {"name": "r²SCAN", "program": "dft", "known_error": "On oxides and halides in our tests, it missed measured formation enthalpies by 0.07 eV per atom and volumes by 1% on average. Its competing phases and elements may have used any of our builds. Put on one zero, their energies agreed within 0.13 meV per atom in nine of ten, but about one magnetic run in fifty ended in another state."}, "notes": ["DFT took every step of the relaxation. No distortion of lower symmetry was looked for, except any that an order of spins or orbitals brings, so the crystal may be unstable against one.", "The hull is built from a list of measured and predicted phases of these elements, in the same method. Most of those were relaxed by a learned potential and then loosely by DFT, which in a few left the potential's cell as it was.", "In our tests the cohesive energies of 22 transition metals missed by 0.4 eV per atom on average, and a compound carries its elements' errors in proportion.", "A label such as F1 counts that element's sites, in the structure's order.", "The formation energy is relative to fcc Ag, ferromagnetic fcc Co (lower in r²SCAN than its usual form) and F₂ molecules.", "Our list of phases has no other structure of this formula, so none was compared.", "Without a U, r²SCAN can turn an insulating oxide or halide with moments into a metal.", "r²SCAN can give a metal moments that are too large, or that the real one lacks, and can choose the wrong order."], "caution": "Some of these results are doubtful; see the notes after them.", "values": {"formation_energy_eV_per_atom": -1.474, "energy_above_hull_meV_per_atom": 1, "cohesive_energy_eV_per_atom": 3.18, "band_gap_eV": 0.0, "states_at_fermi_level_per_eV_per_atom": 0.24, "unenhanced_sommerfeld_coefficient_mJ_per_K2_per_mol_of_atoms": 0.56, "density_g_per_cm3": 5.86, "volume_Å3_per_atom": 13.93, "magnetic_order": "ferromagnetic", "kind_of_order_is_decided_in_this_method": false, "net_moment_μB_per_formula_unit": 3.0, "dimensions_of_bonding": 3, "is_polar": false, "nearest_neighbours_Å": {"Co–F": 1.84, "Ag–F": 2.17}, "neighbours": {"Ag": "7 F at 2.17 to 2.63 Å", "Co": "6 F at 1.84 Å [CoF₆ octahedron]", "F1": "4 Ag (3 at 2.17 to 2.32 and 1 at 2.60 Å)", "F2": "1 Co at 1.84 Å and 3 Ag (1 at 2.42, 1 at 2.49 and 1 at 2.63 Å)"}, "shortest_distances_of_other_pairs_Å": {"Ag–Co": 3.5, "Ag–Ag": 3.5}, "lowest_mixture_of_other_formulas": [{"formula": "Ag3CoF6", "space_group": "P2_1/c", "share_of_atoms": 0.526, "formation_energy_eV_per_atom": -1.607, "structure_is_from": "Alexandria"}, {"formula": "AgF2", "space_group": "Pbca", "share_of_atoms": 0.474, "formation_energy_eV_per_atom": -1.328, "structure_is_from": "the Materials Project"}], "energy_above_that_mixture_meV_per_atom": 1}, "structure": {"cell": {"a": 9.68, "c": 9.783}, "sites": [["Ag", "18f", 0.0475, 0.2601, 0.6579], ["Co", "3a", 0, 0, 0], ["F", "18f", 0.0315, 0.222, 0.3942], ["F", "18f", 0.0652, 0.1816, 0.8969]], "relaxed_in": "r²SCAN", "before_relaxation": {"source": "a calculated one from the Alexandria database", "space_group": "R-3", "cell": {"a": 10.034, "c": 9.84}, "sites": [["Ag", "18f", 0.0448, 0.2559, 0.6594], ["Co", "3a", 0, 0, 0], ["F", "18f", 0.0233, 0.223, 0.3917], ["F", "18f", 0.0361, 0.1795, 0.8941]]}}, "notes_on_the_results": {"notes": ["The states at the Fermi level are averaged over about 0.1 eV. Its bands overlap so little that this average may be what gives it most of them, so they and the Sommerfeld coefficient are only rough.", "Through its 7 F, Ag shares edges with 8 Ag and 1 Co, and corners with 2 Ag and 1 Co. Through its 6 F, Co shares edges with 6 Ag, and corners with 6 Ag.", "Started from a learned potential's guess instead, DFT relaxes the crystal into another form, which isn't clearly lower.", "The magnetic order is undecided, since the lowest states are too close to rank with confidence.", "It has no gap, as the valence and conduction bands overlap, by at least 0.09 eV."]}, "run_times": {"relaxation_and_ground_state": ["The learned potential PET-OMat, first guess at the structure, which DFT may not use (19 atoms): 12 s on 4 vCPUs (Intel Xeon).", "r²SCAN single point, 27 runs: from 16 s (19 atoms, 5×5×5 k-mesh, light settings) to 5.0 min (19 atoms, 5×5×5 k-mesh, spin-polarised, light settings) on 4 vCPUs, summing to 46 min.", "r²SCAN single point, 16 runs (spin-polarised): from 7 s (19 atoms, 5×5×5 k-mesh, light settings) to 4.9 min (38 atoms, 196 k-points) on 16 vCPUs, summing to 16 min.", "r²SCAN single point, 11 runs (spin-polarised): from 4 s (19 atoms, 5×5×5 k-mesh, light settings) to 5 s (19 atoms, 392 k-points) on one H100 GPU, summing to 48 s.", "r²SCAN relaxation, 3 runs (19 atoms, spin-polarised): from 66 s (160 k-points, 6 steps) to 10 min (162 k-points, 18 steps) on 4 vCPUs, summing to 13 min.", "r²SCAN relaxation, 11 runs: from 11 s (19 atoms, 160 k-points, spin-polarised, 2 steps) to 5.0 min (38 atoms, 96 k-points, spin-polarised, 15 steps) on 16 vCPUs, summing to 19 min.", "r²SCAN relaxation (38 atoms, 162 k-points, spin-polarised, 4 steps): 5 s on one H100 GPU.", "r²SCAN single point, 6 runs (spin-polarised): from 69 s (19 atoms, 54 k-points) to 9.5 min (19 atoms, 5×5×5 k-mesh, light settings) on 4 vCPUs, summing to 24 min.", "r²SCAN single point, 3 runs (spin-polarised, light settings): from 42 s (38 atoms, 4×4×4 k-mesh) to 8.0 min (19 atoms, 5×5×5 k-mesh) on 16 vCPUs, summing to 12 min.", "r²SCAN single point (38 atoms, 4×4×4 k-mesh, spin-polarised, light settings): 9 s on one H100 GPU.", "r²SCAN relaxation (19 atoms, 54 k-points, spin-polarised, 9 steps): 8.5 min on 4 vCPUs (Intel Xeon 6975P-C).", "r²SCAN single point with band energies (19 atoms, 325 k-points, bands at 172 k-points, spin-polarised): 5 s on one H100 GPU.", "r²SCAN single point with band energies (19 atoms, 325 k-points, bands at 19 k-points, spin-polarised): 60 s on 16 vCPUs (Intel Xeon).", "r²SCAN single point with band energies (19 atoms, 325 k-points, bands at 56 k-points, spin-polarised): 1.9 min on 4 vCPUs (Intel Xeon 6975P-C).", "Together these used 19 vCPU-hours and 67 s of an H100."]}}